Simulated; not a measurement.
{"formula": "C14H15BrO4S", "space_group": "P-1", "property": "relaxed structure and formation energy", "method": {"name": "r²SCAN+rVV10", "program": "dft", "known_error": "On molecular and organic crystals with hydrogen in our tests, none with a Hubbard U, it put 14 formation energies 0.1 eV per atom below their measured enthalpies, and made volumes 5% too small, on average. Its competing phases and elements may have used any of our builds. Put on one zero, their energies agreed within 0.13 meV per atom in nine of ten, but about one magnetic run in fifty ended in another state."}, "notes": ["The hull is built from a list of measured and predicted phases of these elements, in the same method. Most of those were relaxed by a learned potential and then loosely by DFT, which in a few left the potential's cell as it was.", "The formation energy leaves out zero-point energy, which matters with so much hydrogen.", "The cohesive energy is relative to free atoms, and not to free molecules.", "An organic compound can lie far above the hull and still keep, since its bonds change only over high barriers.", "The groups are judged by their atoms' distances, and leave out bonds to metals.", "A label such as C1 counts that element's sites, in the structure's order.", "The formation energy is relative to graphite, H₂ molecules, O₂ molecules, orthorhombic S₈ and solid Br₂.", "Our list of phases has no other structure of this formula, so none was compared.", "In a crystal of molecules, the gap in r²SCAN+rVV10 was typically 35 to 45% narrower than by G₀W₀ in our tests."], "structure": {"cell": {"a": 7.883, "b": 9.781, "c": 10.531, "alpha": 70.3, "beta": 82.2, "gamma": 66.19}, "sites": [["C", "2i", 0.0078, 0.3888, 0.2372], ["C", "2i", 0.0214, 0.9861, 0.3075], ["C", "2i", 0.0641, 0.9572, 0.1724], ["C", "2i", 0.0966, 0.2116, 0.2685], ["C", "2i", 0.1381, 0.0565, 0.6212], ["C", "2i", 0.1415, 0.466, 0.2058], ["C", "2i", 0.2537, 0.4774, 0.2862], ["C", "2i", 0.2922, 0.6043, 0.0694], ["C", "2i", 0.3511, 0.695, 0.9554], ["C", "2i", 0.3551, 0.5668, 0.1996], ["C", "2i", 0.4593, 0.2853, 0.8953], ["C", "2i", 0.4777, 0.7523, 0.9747], ["C", "2i", 0.4757, 0.2529, 0.4891], ["C", "2i", 0.4849, 0.6215, 0.219], ["H", "2i", 0.0559, 0.9706, 0.8941], ["H", "2i", 0.0757, 0.5877, 0.6742], ["H", "2i", 0.0887, 0.5626, 0.8466], ["H", "2i", 0.0963, 0.1837, 0.5931], ["H", "2i", 0.0945, 0.8338, 0.1867], ["H", "2i", 0.1772, 0.022, 0.5299], ["H", "2i", 0.1447, 0.9245, 0.3715], ["H", "2i", 0.1836, -0.0165, 0.1245], ["H", "2i", 0.2594, 0.0001, 0.6871], ["H", "2i", 0.3012, 0.7205, 0.8559], ["H", "2i", 0.4187, 0.6977, 0.5494], ["H", "2i", 0.4615, 0.4079, 0.6818], ["H", "2i", 0.4705, 0.1763, 0.1108], ["H", "2i", 0.4768, 0.1739, 0.4361], ["H", "2i", 0.5069, 0.8084, 0.4028], ["O", "2i", 0.0359, 0.8449, 0.7144], ["O", "2i", 0.1651, 0.5402, 0.0731], ["O", "2i", 0.258, 0.5356, 0.5108], ["O", "2i", 0.2612, 0.1322, 0.2802], ["S", "2i", 0.2493, 0.4099, 0.4632], ["Br", "2i", 0.29, 0.1995, 0.8742]], "relaxed_in": "r²SCAN+rVV10", "before_relaxation": {"source": "a measured one from the Crystallography Open Database", "space_group": "P-1", "cell": {"a": 7.947, "b": 10.078, "c": 10.868, "alpha": 69.62, "beta": 82.03, "gamma": 67.41}, "sites": [["C", "2i", 0.0116, 0.3821, 0.2411], ["C", "2i", 0.0375, 0.9898, 0.2976], ["C", "2i", 0.0742, 0.965, 0.1682], ["C", "2i", 0.1016, 0.2131, 0.2692], ["C", "2i", 0.1201, 0.0562, 0.6335], ["C", "2i", 0.1423, 0.4614, 0.2115], ["C", "2i", 0.2522, 0.4734, 0.2885], ["C", "2i", 0.2906, 0.6004, 0.0777], ["C", "2i", 0.3495, 0.6897, 0.9662], ["C", "2i", 0.3526, 0.5637, 0.2033], ["C", "2i", 0.4623, 0.291, 0.8913], ["C", "2i", 0.4752, 0.7448, 0.9839], ["C", "2i", 0.4813, 0.2606, 0.4795], ["C", "2i", 0.4811, 0.6187, 0.2202], ["H", "2i", 0.0361, 0.9847, 0.882], ["H", "2i", 0.0617, 0.5986, 0.6835], ["H", "2i", 0.0696, 0.5761, 0.8329], ["H", "2i", 0.0881, 0.1633, 0.6149], ["H", "2i", 0.1175, 0.8582, 0.181], ["H", "2i", 0.147, 0.0329, 0.5529], ["H", "2i", 0.1468, 0.9348, 0.3524], ["H", "2i", 0.1649, 0.0055, 0.122], ["H", "2i", 0.2254, 0.0017, 0.689], ["H", "2i", 0.3065, 0.7116, 0.8834], ["H", "2i", 0.434, 0.6887, 0.5574], ["H", "2i", 0.4736, 0.4044, 0.6974], ["H", "2i", 0.4816, 0.1937, 0.0881], ["H", "2i", 0.493, 0.1903, 0.435], ["H", "2i", 0.4932, 0.7933, 0.4289], ["O", "2i", 0.0241, 0.846, 0.7253], ["O", "2i", 0.1648, 0.5361, 0.0815], ["O", "2i", 0.2529, 0.5174, 0.5122], ["O", "2i", 0.2603, 0.1418, 0.2888], ["S", "2i", 0.254, 0.3979, 0.4608], ["Br", "2i", 0.2938, 0.2071, 0.8721]]}}, "values": {"formation_energy_eV_per_atom": -0.235, "energy_above_hull_meV_per_atom": 220, "cohesive_energy_eV_per_atom": 4.78, "band_gap_eV": 3.63, "gap_is_direct": false, "least_direct_gap_eV": 3.69, "density_g_per_cm3": 1.71, "volume_Å3_per_atom": 9.99, "magnetic_order": "none", "covalent_groups_of_non_metals_per_formula_unit": {"C14H15BrO4S": 1}, "dimensions_of_bonding": 0, "is_polar": false, "nearest_neighbours_Å": {"C–H": 1.08, "C–O": 1.21, "C–C": 1.36, "O–S": 1.5, "C–Br": 1.91}, "neighbours": {"C1": "2 H at 1.09 and 1.10 Å (107° apart) and 2 C at 1.47 and 1.52 Å (C–C–C 114°)", "C2": "1 H at 1.09 Å, 1 O at 1.47 Å and 2 C at 1.51 Å", "C3 and C5": "3 H at 1.09 Å and 1 C at 1.51 Å", "C4": "2 O at 1.21 and 1.33 Å (125° apart) and 1 C at 1.52 Å", "C6 and C8": "2 C at 1.36 to 1.47 Å and 1 O at 1.37 Å", "C7": "2 C at 1.36 and 1.44 Å (107° apart) and 1 S at 1.76 Å", "C9, C12 and C14": "1 H at 1.08 Å and 2 C at 1.38 to 1.40 Å (C–C–C 116 to 120°)", "C10": "3 C (2 at 1.40 and 1 at 1.44 Å)", "C11": "2 C at 1.38 and 1.40 Å (124° apart) and 1 Br at 1.91 Å", "C13": "3 H at 1.09 Å and 1 S at 1.80 Å", "H1, H2, H3, H4, H5, H6, H7, H8, H9, H10, H11, H12, H13, H14 and H15": "1 C at 1.08 to 1.10 Å", "O1 and O2": "2 C at 1.33 to 1.47 Å (107 to 118° apart)", "O3": "1 S at 1.50 Å", "O4": "1 C at 1.21 Å", "S": "1 O at 1.50 Å and 2 C at 1.76 and 1.80 Å", "Br": "1 C at 1.91 Å"}, "lowest_mixture_of_other_formulas": [{"formula": "(H3O)Br·3H2O", "space_group": "P2_1", "share_of_atoms": 0.4, "formation_energy_eV_per_atom": -0.999, "structure_is_from": "the Materials Project"}, {"formula": "C", "share_of_atoms": 0.357}, {"formula": "CH4", "space_group": "I-43m", "share_of_atoms": 0.214, "formation_energy_eV_per_atom": -0.258, "structure_is_from": "the Materials Project"}, {"formula": "S", "share_of_atoms": 0.029}], "energy_above_that_mixture_meV_per_atom": 220}, "measured": ["Measured at 298 K: a = 7.947 Å, b = 10.078 Å, c = 10.868 Å, α = 69.62°, β = 82.03° and γ = 67.41° (Choi et al., Acta Crystallographica E, 2008; COD 2220334). The relaxed volume is 7.2% smaller. In the measured cell, the relaxed fractional coordinates put every atom but H within 0.20 Å of its measured place, and every H within 0.35 Å. A measured place of H is often rough, above all where it was found with X-rays, which hardly see H and put it too near the atom that it is bonded to."], "notes_on_the_results": {"notes": ["DFT reaches this structure both by itself and after a learned potential has taken the relaxation's first steps. No distortion of lower symmetry was looked for, except any that an order of spins or orbitals brings, so the crystal may be unstable against one.", "Its volume ends 7% smaller than in the measured structure from which it began. The calculation leaves out thermal and zero-point expansion.", "The strongest bonds, judged by their lengths, form separate C₁₄H₁₅O₄SBr groups, and the shortest contact between those is H–O at 2.15 Å. Between atoms other than H it is C–C at 3.20 Å.", "No moments survive from a start with parallel spins.", "The band gap is indirect, from the zone-boundary point k = (0.5, 0, −0.5) to the zone-boundary point k = (0, 0, 0.5). The least direct gap lies at the zone-boundary point k = (0.5, 0, −0.5). Here k is in the reciprocal axes of the conventional cell."]}, "run_times": {"relaxation_and_ground_state": ["The learned potential PET-MAD, first guess at the structure, which DFT may not use (70 atoms): 60 s on 4 vCPUs (AMD EPYC).", "r²SCAN+rVV10 single point, 2 runs (70 atoms, 18 k-points, spin-polarised): 10 to 23 s each on 16 vCPUs.", "r²SCAN+rVV10 relaxation, 4 runs (70 atoms): from 20 s (60 k-points, 2 steps) to 79 s (18 k-points, 15 steps) on 16 vCPUs, summing to 2.8 min.", "r²SCAN+rVV10 single point with band energies, 3 runs (70 atoms, 18 k-points): from 24 s (bands at 30 k-points) to 75 s (bands at 78 k-points) on 16 vCPUs (Intel Xeon), summing to 2.1 min.", "Together these used 91 vCPU-minutes."]}}